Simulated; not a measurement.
{"formula": "NaNiUSe3", "space_group": "Cmcm", "property": "band gap", "method": {"name": "HSE06, without phonons or spin–orbit coupling", "program": "dft", "known_error": "We have no test on such magnets, and in our tests on four magnetic dioxides of actinides HSE06 missed the measured gap by 0.3 eV on average."}, "notes": ["The least direct gap is taken within one spin.", "HSE06 can open a false gap in a magnetic chalcogenide, pnictide or intermetallic compound of V, Cr, Fe, Co or Ni that is really a metal, or make a real gap far too wide: in one of our tests three times the measured one.", "HSE06 with spin–orbit coupling isn't set up here for magnets.", "Spin–orbit coupling, which is left out, splits a partly filled f shell, and may change this gap markedly.", "Coordinates of k are in the reciprocal axes of the conventional cell.", "The remaining notes are on the crystal's structure and ground state.", "A partly filled 5f shell has several states in r²SCAN, and a calculation can end in one that is up to 0.1 eV per atom above the lowest, with another gap and another ranking of the magnetic orders.", "The ground state's moments on uranium are the spins alone, without the orbital moments that spin–orbit coupling brings. The real moments on uranium, and their order, may be quite different, or they may vanish.", "r²SCAN puts the filled 5f levels of uranium too high and the empty ones too low, which can close a gap, and then makes its magnetic order unreliable.", "Without a U, r²SCAN can turn an insulating sulfide or selenide with moments into a metal, as r²SCAN did GaV₄S₈ in our tests, though most such metals had no gap in HSE06 either.", "r²SCAN can give a metal moments that are too large, or that the real one lacks, and can choose the wrong order."], "caution": "The crystal's structure or ground state is in some doubt; see the notes after the results.", "structure": {"cell": {"a": 3.974, "b": 13.5, "c": 10.624}, "sites": [["Na", "4c", 0, 0.2465, 0.25], ["Ni", "4c", 0, 0.5258, 0.25], ["U", "4a", 0, 0, 0], ["Se", "4c", 0, 0.9247, 0.25], ["Se", "8f", 0, 0.3632, 0.5749]], "relaxed_in": "r²SCAN", "starting_structure": "a calculated one from the Open Quantum Materials Database"}, "values": {"band_gap_eV": 1.31, "gap_type": "indirect, but nearly direct", "valence_top_at": "Γ", "conduction_bottom_at": "zone-boundary point k = (0, 1, 0)", "least_direct_gap_eV": 1.34, "least_direct_gap_at": "zone-boundary point k = (0, 1, 0)", "band_gap_with_spin_orbit_eV": null}, "ground_state": {"method": "r²SCAN", "program": "dft", "energy_above_hull_meV_per_atom": 27, "band_gap_eV": 0.0, "band_gap_with_spin_orbit_eV": 0.0, "magnetic_order": "ferrimagnetic", "kind_of_order_is_decided_in_this_method": false}, "notes_on_the_results": {"notes": ["Both edges belong to the majority spin.", "The structure was relaxed as a metal's, since r²SCAN leaves it no gap.", "The remaining notes are on the crystal's structure and ground state.", "The magnetic order is undecided, since the lowest states are too close to rank with confidence."]}, "run_times": {"this_property": ["HSE06 single point with band energies (12 atoms, 81 k-points, bands at 9 k-points, spin-polarised): 37 min on 16 vCPUs (Intel Xeon).", "HSE06 single point with band energies (12 atoms, 81 k-points, bands at 9 k-points, spin-polarised): 20 min on 32 vCPUs (Intel Xeon).", "PBEsol+U single point, 2 runs (12 atoms, 12 k-points, spin-polarised): 28 s to 5.5 min each on 4 vCPUs (Intel Xeon).", "PBEsol+U search for the lowest filling of the orbitals (12 atoms, 12 k-points, spin-polarised, light settings): 5.2 min on 4 vCPUs (Intel Xeon).", "Together these used 21 vCPU-hours."]}}